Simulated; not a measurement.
{"formula": "CsLa2AgS4", "space_group": "Cmcm", "property": "spin–orbit splittings at the band edges", "method": {"name": "r²SCAN with spin–orbit coupling", "program": "dft", "known_error": "In our tests on 11 semiconductors with no atom heavier than tellurium, r²SCAN's split-off energies were typically 5% under the measured ones (in Carrier and Wei, arXiv:cond-mat/0403409), while its gaps are usually too narrow, and its spin splittings have had only one test against measurement (Sakano et al., arXiv:1205.3005)."}, "notes": ["The bands, and so the gap, were made self-consistent with spin–orbit coupling, with no atom moved.", "The crystal has an inversion, which with time reversal keeps every level twofold, so no band's spins are split.", "Coordinates of k are in the reciprocal axes of the conventional cell.", "The remaining notes are on the crystal's structure and ground state.", "r²SCAN+rVV10 puts Cu's and Ag's filled d levels too high, so such a compound's gap is typically 0.6 to 1.1 eV too narrow, and can close."], "values": {"r²SCAN_gap_without_the_coupling_eV": 1.83, "r²SCAN_gap_with_the_coupling_eV": 1.82, "valence_top_at": "near k = (0, 1, 0.33)", "conduction_bottom_at": "zone-boundary point k = (0, 1, 0)", "valence_spin_splitting_meV": 0, "valence_spin_splitting_coefficient_α_eV_Å": 0, "conduction_spin_splitting_meV": 0, "conduction_spin_splitting_coefficient_α_eV_Å": 0}, "structure": {"cell": {"a": 4.27, "b": 14.439, "c": 14.581}, "sites": [["Cs", "4c", 0, 0.1108, 0.25], ["Ag", "4c", 0, 0.8351, 0.25], ["La", "8f", 0, 0.3674, 0.0621], ["S", "4a", 0, 0, 0], ["S", "4c", 0, 0.4293, 0.25], ["S", "8f", 0, 0.2589, 0.6032]], "relaxed_in": "r²SCAN+rVV10", "starting_structure": "a calculated one from the Alexandria database"}, "ground_state": {"method": "r²SCAN+rVV10", "program": "dft", "energy_above_hull_meV_per_atom": 0, "magnetic_order": "none"}, "notes_on_the_results": {"notes": ["Without the coupling, neither edge is a threefold level that lies clear of the other bands, so no split-off energy is given."]}, "run_times": {"this_property": ["r²SCAN single point, 2 runs (16 atoms): 11 s (24 k-points) and 20 s (96 k-points) on 4 vCPUs (AMD EPYC).", "r²SCAN single point with band energies (16 atoms, 24 k-points, bands at 60 k-points): 16 s on 16 vCPUs (AMD EPYC).", "r²SCAN single point with band energies (16 atoms, 24 k-points, bands at 14 k-points): 20 s on 4 vCPUs (AMD EPYC).", "r²SCAN+SOC single point with band energies (16 atoms, 24 k-points, with a search for the band edges over many further k-points): 19 s on 16 vCPUs (AMD EPYC).", "Together these used 13 vCPU-minutes."]}}